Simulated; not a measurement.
{"formula": "CaGe3S4", "space_group": "Cmcm", "property": "Bader charges", "method": {"name": "r²SCAN, with Bader's analysis of the density", "program": "our DFT code", "known_error": "In our tests on over 100 crystals, our DFT code's and VASP's mean charges of an element differed by 0.01 e in the median, and by about 0.3 e at most, in perchlorates, where our DFT code's match a calculation with all the electrons."}, "notes": ["Sites are numbered by element in the order of the structure's list, and are given only where an element's atoms differ by 0.05 e or more.", "A Bader charge is not an oxidation state: in a salt it's usually smaller, and in an alloy it also counts how the atoms share the space.", "Our own script averages the atoms' charges, and gives any maximum of the density on a bond between two like atoms of a non-metal or metalloid to those atoms."], "values": {"mean_charges_e": {"Ca": 1.53, "Ge": 0.88, "S": -1.04}, "charges_of_unlike_sites_e": {"S1": -1.0, "S2": -1.08}, "mean_basin_volumes_Å3": {"Ca": 13.4, "Ge": 18.6, "S": 27.0}}, "structure": {"cell": {"a": 7.726, "b": 8.244, "c": 11.128}, "sites": [["Ca", "4c", 0, 0.2416, 0.25], ["Ge", "4c", 0, 0.7813, 0.25], ["Ge", "8e", 0.2794, 0, 0], ["S", "8f", 0, 0.2879, 0.5033], ["S", "8g", 0.2364, 0.9798, 0.25]], "relaxed_in": "r²SCAN", "starting_structure": "a calculated one from the Open Quantum Materials Database"}, "ground_state": {"method": "r²SCAN", "program": "our DFT code", "energy_above_hull_meV_per_atom": 122, "magnetic_order": "none"}, "notes_on_the_results": {"notes": ["The remaining notes are on the crystal's structure and ground state.", "At its size, the gap in r²SCAN is typically 20 to 40% too narrow, by our tests, and can be under half the real one."]}, "run_times": {"this_property": ["Our DFT code, r²SCAN single point with Bader charges (16 atoms, 144 k-points): 28 s on 4 vCPUs (AMD EPYC)."]}}